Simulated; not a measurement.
{"formula": "Ca2AgAu3Al4", "space_group": "P-4m2", "property": "orbital make-up of the electronic states", "method": {"name": "r²SCAN, with Löwdin's projections of the states", "program": "our DFT code", "known_error": "In our tests on 61 crystals, our DFT code and VASP agreed within 0.05 eV on a centre and 1 point on a share nine times in ten, but another choice of orbitals often changes a share by 10 to 60% of itself, and typically moves a centre by 0.1 eV, or by 0.3 for an early metal's d and 0.7 for a metal's p."}, "notes": ["Our DFT code projects the states on free atoms' orbitals, made orthogonal by Löwdin's method, and our own script averages over energy, so counts and shares are approximate.", "A shell's centre is the mean energy of the middle 80% of its filled states, over all its element's atoms, and its marks are the means around their 10% and 90% points. Its count includes its share of the bonds, so a formally empty shell has one too.", "Energies are from the Fermi level, and states are counted down to −12 eV, or −17 for Al 3p. A shell may have gaps between its marks, so its centre is a mean and needn't be a level. Weight in a distant band can pull a mark far out, and the centre too.", "Densities of states are of both spins, and are converged to about 5%, except beside narrow peaks and in dips. Those at the Fermi level are averaged over about 0.1 eV, so beside a steep edge they take in its tail.", "The rest of the states lies in shells that aren't named, such as most elements' outer s, or in no orbital, as between the atoms. Most metals' empty p shells aren't projected on, so their neighbours' counts and shares take in part of that weight.", "The empty d shell of Ca is projected on for the shares, and not for the counts.", "The d shell of Ca is wide enough to take in part of the neighbours' states, so its weight at the Fermi level can be too high.", "These states are calculated without spin–orbit coupling, which would split Au 5d."], "structure": {"cell": {"a": 4.352, "c": 10.641}, "sites": [["Ca", "2g", 0, 0.5, 0.2515], ["Ag", "1a", 0, 0, 0], ["Au", "1b", 0.5, 0.5, 0], ["Au", "2g", 0, 0.5, 0.6328], ["Al", "1c", 0.5, 0.5, 0.5], ["Al", "1d", 0, 0, 0.5], ["Al", "2g", 0, 0.5, 0.8685]], "relaxed_in": "r²SCAN", "starting_structure": "a calculated one from the Alexandria database"}, "values": {"filled_shells": {"Ag 4d": {"electrons_per_atom": 9.8, "centre_eV": -5.6, "lower_mark_eV": -6.6, "upper_mark_eV": -4.5}, "Au 5d": {"electrons_per_atom": 9.6, "centre_eV": -5.52, "lower_mark_eV": -6.5, "upper_mark_eV": -4.4}, "Al 3p": {"electrons_per_atom": 2.6, "centre_eV": -3.04, "lower_mark_eV": -6.9, "upper_mark_eV": -0.4}}, "states_at_the_fermi_level_per_eV_per_atom": 0.42, "mean_states_per_eV_per_atom_in_ranges_from_the_fermi_level": {"−1.5 to 0 eV": 0.41, "−0.3 to 0 eV": 0.44, "0 to 0.3 eV": 0.39, "0 to 1.5 eV": 0.34}, "shares_at_the_fermi_level_percent": {"Al 3p": 53, "Ca 3d": 22, "Au 5d": 7, "Ag 4d": 2, "the rest": 17}, "states_at_the_fermi_level_per_eV_per_atom_of_its_element": {"Ca 3d": 0.47, "Ag 4d": 0.066, "Au 5d": 0.093, "Al 3p": 0.55}}, "ground_state": {"method": "r²SCAN", "program": "our DFT code", "energy_above_hull_meV_per_atom": 16, "magnetic_order": "none"}, "notes_on_the_results": {"notes": ["Within 1.5 eV of the Fermi level the density of states, per eV and atom and averaged over about 0.1 eV, is highest (0.51) at −0.40 eV. Within 1.5 eV of the Fermi level it is lowest (0.26) at +1.25 eV."]}, "run_times": {"this_property": ["Our DFT code, r²SCAN single point with density of states, 2 runs (10 atoms, 256 k-points, 1,575-point k-mesh for the density of states): 25 to 26 s each on 16 vCPUs (AMD EPYC).", "Of these, the runs added for the analysis of the shells (methods run: r²SCAN) used 6.9 vCPU-minutes.", "Of these, the runs added for the analysis of the Fermi level (methods run: r²SCAN) used 6.7 vCPU-minutes.", "A calculation may also rest on runs that weren't added for it."]}}